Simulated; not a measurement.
{"formula": "MgCr2O6", "space_group": "C2/m", "property": "electric field gradients and quadrupole couplings", "method": {"name": "r²SCAN+U (U = 1 eV on Cr)", "program": "dft", "known_error": "In our tests on 74 crystals, none a known magnet or with a U, 83 quadrupole couplings lay typically 10% from the measured ones, but small ones can be far off, and in four salts with nearly degenerate d orbitals Fe's Mössbauer splittings were mostly 1.6 to 3 times too large."}, "notes": ["The gradients are for atoms at rest. Vzz is the tensor's principal value of largest size. A coupling is the size of eQVzz/h, for the isotope's tabulated quadrupole moment Q (Stone, IAEA, INDC(NDS)-0833, 2021). A site's number counts its element's sites in the structure's order.", "The gradients are those of the magnetic state, whose order, uneven filling of the orbitals or slight distortion can give a site a gradient or an asymmetry that the structure's symmetry forbids. Where it makes a site's atoms differ, the largest is given. An NQR line leaves out the hyperfine field of that order, which would split it.", "The remaining notes are on the crystal's structure and ground state.", "r²SCAN+U can choose the wrong magnetic order, or give one to a crystal that really has none."], "caution": "The crystal's structure or ground state is in some doubt; see the notes after the results.", "values": {"sites": {"Mg": {"Vzz_1e21_V_per_m2": 1.31, "asymmetry": 0.41, "Vzz_axis": "at 86° to its shortest bond (to O)", "isotope": "25Mg", "quadrupole_coupling_size_MHz": 6.32, "highest_NQR_line_MHz": 1.84}, "Cr": {"Vzz_1e21_V_per_m2": 7.85, "asymmetry": 0.64, "isotope": "53Cr", "quadrupole_coupling_size_MHz": 28.5, "highest_NQR_line_MHz": 15.2}, "O1": {"Vzz_1e21_V_per_m2": -4.21, "asymmetry": 0.23, "isotope": "17O", "quadrupole_coupling_size_MHz": 2.61, "highest_NQR_line_MHz": 0.774}, "O2": {"Vzz_1e21_V_per_m2": -6.01, "asymmetry": 0.48, "isotope": "17O", "quadrupole_coupling_size_MHz": 3.72, "highest_NQR_line_MHz": 1.07}, "O3": {"Vzz_1e21_V_per_m2": 5.18, "asymmetry": 0.64, "isotope": "17O", "quadrupole_coupling_size_MHz": 3.21, "highest_NQR_line_MHz": 0.899}}}, "structure": {"cell": {"a": 9.791, "b": 3.559, "c": 6.594, "beta": 102.49}, "sites": [["Mg", "2a", 0, 0, 0], ["Cr", "4i", 0.2406, 0, 0.6782], ["O", "4i", 0.094, 0, 0.7468], ["O", "4i", 0.2298, 0, 0.3862], ["O", "4i", 0.3803, 0, 0.8815]], "relaxed_in": "r²SCAN+U (U = 1 eV on Cr)", "starting_structure": "a calculated one from the Alexandria database"}, "ground_state": {"method": "r²SCAN+U", "program": "dft", "energy_above_hull_meV_per_atom": 122, "magnetic_order": "antiferromagnetic", "kind_of_order_is_decided_in_this_method": false}, "notes_on_the_results": {"notes": ["The remaining notes are on the crystal's structure and ground state.", "Another structure of this formula, one from Alexandria in space group Amm2, lies 38 meV per atom below the crystal.", "The magnetic order is undecided, since the lowest states are too close to rank with confidence.", "The gap depends on the order: in r²SCAN+U and on the same k-points, another state, with a net moment of 2.0 μB per formula unit, has a gap that is 0.09 eV narrower.", "The electrons with a U may settle in several states, and this is the lowest that a search found in this cell.", "In our tests on oxides of tetravalent or pentavalent Cr, so narrow a gap in r²SCAN with a U was typically a quarter of HSE06's. So it may be several times too narrow, though the only one that we could set against measurement was too wide."]}, "run_times": {"this_property": ["r²SCAN+U single point with electric field gradients (18 atoms, 192 k-points, spin-polarised): 18 s on 16 vCPUs (AMD EPYC)."]}}